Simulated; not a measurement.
{"formula": "Na5AgF6", "space_group": "C2/m", "property": "electric field gradients and quadrupole couplings", "method": {"name": "r²SCAN", "program": "dft", "known_error": "In our tests on 74 crystals, 83 quadrupole couplings of various elements lay typically 10% from the measured ones, and within 25% four times in five, though small ones can be far off."}, "notes": ["The gradients are for atoms at rest. Vzz is the tensor's principal value of largest size. A coupling is the size of eQVzz/h, for the isotope's tabulated quadrupole moment Q (Stone, IAEA, INDC(NDS)-0833, 2021). A site's number counts its element's sites in the structure's order.", "The remaining notes are on the crystal's structure and ground state.", "r²SCAN puts Cu's and Ag's filled d levels too high, so such a compound's gap is typically 1 to 2 eV too narrow, and can close."], "structure": {"cell": {"a": 5.722, "b": 9.891, "c": 5.711, "beta": 109.68}, "sites": [["Na", "2a", 0, 0, 0], ["Na", "4g", 0, 0.336, 0], ["Na", "4h", 0, 0.1669, 0.5], ["Ag", "2d", 0, 0.5, 0.5], ["F", "4i", 0.2383, 0, 0.7608], ["F", "8j", 0.24, 0.1741, 0.2431]], "relaxed_in": "r²SCAN", "starting_structure": "a calculated one from the Alexandria database"}, "values": {"sites": {"Na1": {"Vzz_1e21_V_per_m2": -0.66, "asymmetry": 0.76, "Vzz_axis": "towards a neighbouring F", "isotope": "23Na", "quadrupole_coupling_size_MHz": 1.67, "highest_NQR_line_MHz": 0.911}, "Na2": {"Vzz_1e21_V_per_m2": 0.42, "asymmetry": 0.22, "Vzz_axis": "at 80° to its shortest bond (to F)", "isotope": "23Na", "quadrupole_coupling_size_MHz": 1.06, "highest_NQR_line_MHz": 0.533}, "Na3": {"Vzz_1e21_V_per_m2": -0.22, "asymmetry": 0.16, "Vzz_axis": "at 54° to its shortest bond (to F)", "isotope": "23Na", "quadrupole_coupling_size_MHz": 0.559, "highest_NQR_line_MHz": 0.281}, "Ag": {"Vzz_1e21_V_per_m2": 0.98, "asymmetry": 0.48}, "F1": {"Vzz_1e21_V_per_m2": 1.9, "asymmetry": 0.29}, "F2": {"Vzz_1e21_V_per_m2": 2.2, "asymmetry": 0.1}}}, "ground_state": {"method": "r²SCAN", "program": "dft", "energy_above_hull_meV_per_atom": 14, "magnetic_order": "none"}, "run_times": {"this_property": ["r²SCAN single point with electric field gradients (12 atoms, 294 k-points): 18 s on 4 vCPUs (Intel Xeon)."]}}